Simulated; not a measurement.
{"formula": "BaSr8Au4", "space_group": "C2/m", "property": "plasma frequency and Fermi velocity", "method": {"name": "r²SCAN", "program": "The DFT code and BoltzTraP2 26.3.1", "known_error": "In our tests on 28 metals, its plasma frequencies missed the measured ones by 13% in the median and were mostly too high, most of all in the magnets Fe and FeSn, at 1.7 and 2.6 times the measured."}, "notes": ["BoltzTraP2 interpolated the bands from 275 irreducible k-points. The sums over the Fermi surface are at 300 K, without spin–orbit coupling. The plasma frequency is Drude's, unscreened. All electrons are taken to have one mean free path λ, which isn't calculated. Correlations that make electrons heavier are left out.", "These are the figures of the magnetic order that is given, and can change much with that order.", "The remaining notes are on the crystal's structure and ground state.", "r²SCAN can give a metal moments that are too large, or that the real one lacks, and can choose the wrong order."], "caution": "The crystal's structure or ground state is in some doubt; see the notes after the results.", "structure": {"cell": {"a": 22.073, "b": 4.541, "c": 15.019, "beta": 130.46}, "sites": [["Ba", "2a", 0, 0, 0], ["Sr", "4i", 0.0384, 0, 0.7385], ["Sr", "4i", 0.2908, 0, 0.9276], ["Sr", "4i", 0.331, 0, 0.6565], ["Sr", "4i", 0.3666, 0, 0.4069], ["Au", "4i", 0.1451, 0, 0.4624], ["Au", "4i", 0.337, 0, 0.1744]], "relaxed_in": "r²SCAN", "starting_structure": "a calculated one from the Alexandria database"}, "values": {"plasma_frequency_eV": 2.06, "rms_fermi_velocity_1e5_m_per_s": 3.25, "resistivity_times_mean_free_path_1e-16_ohm_m2": 40.5, "lowest_plasma_frequency_eV": 1.92, "highest_plasma_frequency_eV": 2.13, "resistivity_times_mean_free_path_along_best_axis_1e-16_ohm_m2": 35.7, "resistivity_times_mean_free_path_along_worst_axis_1e-16_ohm_m2": 45.8, "spin_polarisation_of_current_percent": -4}, "ground_state": {"method": "r²SCAN", "program": "dft", "energy_above_hull_meV_per_atom": 24, "magnetic_order": "ferromagnetic", "kind_of_order_is_decided_in_this_method": false}, "notes_on_the_results": {"notes": ["The plasma frequency is 2.13 eV at 10° from c, 2.11 along b and 1.92 at 10° from the normal to the bc plane, with a root mean square of 2.06.", "The resistivity times λ is 35.7 × 10⁻¹⁶ Ω m² along b, 41.4 at 5° from c and 45.8 at 5° from the normal to the bc plane, with a harmonic mean of 40.5.", "The mean plasma frequency is 1.42 eV for the majority spin and 1.48 eV for the minority spin, which add in squares. In these sums the two spins have 0.34 and 0.33 states per eV and atom, with root-mean-square velocities of 3.18 and 3.33 × 10⁵ m/s. With one relaxation time, the current's spin polarisation is 4%, in favour of the minority spin.", "The remaining notes are on the crystal's structure and ground state.", "The magnetic order is undecided, since the lowest states are too close to rank with confidence."]}, "run_times": {"this_property": ["r²SCAN single point with band energies, 5 runs (13 atoms, 192 k-points, spin-polarised): from 1.8 min (bands at 40 k-points) to 2.8 min (bands at 104 k-points) on 16 vCPUs (AMD EPYC), summing to 12 min.", "BoltzTraP2, band interpolation and Boltzmann transport, 3 runs (13 atoms): from 4 s (15 bands, 40 irreducible k-points) to 5 s (16 bands, 104 irreducible k-points) on 4 vCPUs (AMD EPYC), summing to 13 s.", "Together these used 3.2 vCPU-hours."]}}